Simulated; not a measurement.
{"step": "SiH2Br* → SiH2* + Br*", "face": "HfSi(210)", "about": "Part of a network of reactions for the thermal atomic layer deposition of HfSi on itself. The slab was cut from the crystal at rev-vdW-DF2's lattice (a = 6.878, b = 3.778, c = 5.234 Å), and is 6.0 Å thick, with its lowest 42% of atoms held and Si outermost. In rev-vdW-DF2 it had the lowest surface energy of 39 endings of 9 low-index faces that aren't polar, each in its smallest cell, at chemical potentials midway between those of the film's equilibria with its two neighbouring solids. In rev-vdW-DF2's tests of this slab with Cl, CO and an adatom, a finer k-mesh than the energies' moved an energy of adsorption by up to 0.004 eV (0.2%), a wider cell (where the site was the same) by 0.009 eV (0.5%), and more held layers by 0.07 eV (4.1%), where the percentages are of those energies' mean size.", "method": "Plane-wave PAW DFT in our DFT code. rev-vdW-DF2 made the structures and vibrations, from starts that learned potentials proposed, and r²SCAN+rVV10, optB88-vdW and RPBE are single points on those structures. optB88-vdW is close kin to rev-vdW-DF2, so their agreement shows little, and RPBE has no dispersion, so it binds large fragments too weakly. A star marks what is adsorbed. Each fragment is alone in its cell on a clean face, where a film that grows is crowded and rough. Energies are electronic, with no zero-point energy unless they say so. The slab is Hf24Si24, with its lowest 20 atoms held, in a cell of 1.07 nm² by 22.5 Å, with a dipole correction. Its k-mesh is 2×2 shifted for structures and 3×3 for energies, which are extrapolated from a Gaussian smearing of 0.2 eV. Each energy had a search for lower electronic states. rev-vdW-DF2's also tested for a magnet, and the other methods have spin only where it found one. Wavenumbers are with the slab held still, so by the reduced mass the stretch of a bond to one of its atoms is too low, by up to about half where that atom is much the lighter. Reactants and products are each at their lowest found, and apart, from runs that aren't among those timed here. Atoms count as bonded within 1.22 times the sum of their covalent radii plus 0.1 Å, and hollows of different stacking aren't told apart.", "search": "The learned potential PET-MAD began 18 scans and 40 guesses with the bonds half made, and refined the lowest, which it also tried at 24 other places. Another learned potential climbed from 32 copies of the lowest tops. DFT tried 3 of the lowest paths, and a lower one may exist. Moves between sites and conformers are taken to be faster than the step. One calculator jumped between all these structures, which is the likely cause of any warning on its trajectory's energy.", "known_errors": ["Against 15 barriers of small molecules on Ru, Rh, Ir and NiAl, derived from measurements (three are those of functionals that match molecular beams, one of them RPBE), the mean absolute error was 0.41 eV (46% of the mean size) in rev-vdW-DF2, 0.50 (55%) in r²SCAN+rVV10, 0.35 (39%) in optB88-vdW and 0.16 (18%) in RPBE. On average rev-vdW-DF2 put the 7 from the gas 0.56 eV (77%) too low, the 5 splittings on the surface 0.29 eV (31%) too low and the 3 recombinations 0.28 eV (22%) too high. In rev-vdW-DF2, 29 differences between them of over 0.2 eV (0.87 on average) were 58% off, and 86% had the right sign. So rev-vdW-DF2 missed our pass mark (0.2 eV and 25%, with differences under 50% off and 85% right in sign). RPBE met it. Trends between faces are barely tested. No measured case had a halogen, a precursor or a large ligand, or was on Mo or a silicide.", "A random 162 steps were searched again on PET-MAD alone, about three times as hard and from another seed. In rev-vdW-DF2 its top was over 0.1 eV lower (about 14% of a typical barrier) in 24, and that much higher in 11. Only 10 of the lower ones were converged saddles that lead to the products, and those were at most 0.5 eV lower.", "As a test of the program alone, VASP made r²SCAN+rVV10 single points on the same structures for 1099 steps of smaller fragments without spin. Its barriers differed from our DFT code's by a mean 0.004 eV (0.6% of their mean size), and by at most 0.03."], "outcome": "The top is a saddle that was converged on DFT's forces, with a negative curvature along its mode. DFT relaxations from its two sides gave the structures before and after it. Those could stop at 0.05 eV/Å, so either may be a shelf and no true minimum.", "top_above_the_reactants_eV": {"rev-vdW-DF2": 0.35, "r²SCAN+rVV10": 0.33, "optB88-vdW": 0.38, "RPBE": 0.35, "range": "0.05 eV, 14% of their mean size (0.05 eV without RPBE)"}, "reaction_energy_eV": {"rev-vdW-DF2": -0.34, "r²SCAN+rVV10": -0.38, "optB88-vdW": -0.37, "RPBE": -0.41, "range": "0.07 eV, 19% of their mean size (0.04 eV without RPBE)", "signs": "agree"}, "rates": {"about": "By transition-state theory, at kT/h over the highest in free energy of the top and the two sides, with no tunnelling, diffusion or count of equivalent paths. Where two fragments meet, a constant is per site, and is to be multiplied by both coverages. The adsorbate's atoms vibrate harmonically on a rigid slab, with imaginary modes and those under 50 cm⁻¹ raised to that, which understates the entropy of what is loosely bound.", "°C": [200, 300, 400], "forward": {"rev-vdW-DF2_zero_point_change_to_the_top_eV": -0.01, "rev-vdW-DF2_prefactor_over_the_top_at_300_°C_per_s": "2.7e+12", "log10_rate_constant_per_s": {"rev-vdW-DF2": [8.7, 9.4, 9.9], "r²SCAN+rVV10": [9.0, 9.6, 10.0], "optB88-vdW": [8.4, 9.1, 9.6], "RPBE": [8.7, 9.4, 9.8], "range": [0.6, 0.5, 0.4], "range_without_RPBE": [0.6, 0.5, 0.4]}}, "backward": {"rev-vdW-DF2_zero_point_change_to_the_top_eV": 0.0, "rev-vdW-DF2_prefactor_over_the_top_at_300_°C_per_s": "3.0e+12", "log10_rate_constant_per_s": {"rev-vdW-DF2": [5.2, 6.5, 7.4], "r²SCAN+rVV10": [5.0, 6.3, 7.2], "optB88-vdW": [4.5, 5.9, 6.9], "RPBE": [4.4, 5.8, 6.8], "range": [0.8, 0.7, 0.6], "range_without_RPBE": [0.7, 0.6, 0.5]}}}, "in_rev-vdW-DF2": {"apart": {"SiH2Br*": "Si to 2 Hf; H to 1 Hf; Br to 1 Hf", "Br*": "Br to 1 Hf", "SiH2*": "Si to 2 Hf and 1 Si; H to 1 Hf"}, "along_the_path": {"before": {"eV_against_the_top_on_the_structures_mesh": -0.14, "parting_Si1–Br4_Å": 2.39, "bonded": "Si to 2 Hf and 1 Si; H to 1 Hf; Br to 1 Hf"}, "top": {"eV_against_the_top_on_the_structures_mesh": 0.0, "parting_Si1–Br4_Å": 2.9, "bonded": "Si to 1 Hf and 2 Si; H to 1 Hf; Br to 1 Hf"}, "after": {"eV_against_the_top_on_the_structures_mesh": -0.17, "parting_Si1–Br4_Å": 3.9, "bonded": "Si to 2 Hf and 2 Si; H to 1 Hf; Br to 1 Hf"}}, "at_the_top": {"bonds_to_the_slab_Å": {"Si1–Si(s)": [2.32, 2.82], "Si1–Hf(s)": [2.6], "H2–Hf(s)": [2.05], "Br4–Hf(s)": [2.65]}, "own_bonds_Å": {"Si1–H2": 1.59, "Si1–H3": 1.49, "Si1–Br4": 2.9}, "bader_charge_e": -0.82, "bader_charges_e": {"Si1": 1.0, "H2": -0.63, "H3": -0.6, "Br4": -0.59}, "work_function_eV": {"clean": 4.4, "with_it": 4.5}, "d_band_centre_of_the_bonded_atoms_when_clean_eV": 1.42, "largest_move_of_a_slab_atom_Å": 0.22, "wavenumbers_cm-1": "103i 51 60 157 216 314 469 523 610 1162 1518 2151", "structure_Å": "Si1 0.00 0.00 1.40; H2 -1.45 0.61 1.17; H3 0.47 0.39 2.76; Br4 -1.67 -2.16 2.38; Si(s) 1.68 0.60 -0.78; Hf(s) -1.10 0.70 -0.86; Si(s) 0.83 -1.63 -0.02; Hf(s) -1.75 -2.63 -0.22"}}, "run_times": ["a search for a fragment's poses with the learned potential PET-MAD (52 atoms): 119 s on 16 vCPUs (AMD EPYC).", "a search for a step's saddles with the learned potential PET-MAD (52 atoms): 460 s on 16 vCPUs (Intel Xeon).", "rev-vdW-DF2 search for a saddle and its ends in our DFT code, with the learned potential PET-MAD choosing the steps, 2 runs (52 atoms): 342 to 543 s each on 16 vCPUs (Intel Xeon).", "rev-vdW-DF2 relaxation of a slab in our DFT code (48 atoms): 69 s on 16 vCPUs (Intel Xeon).", "rev-vdW-DF2 single point on a slab in our DFT code, with a search for lower electronic states, 3 runs (48 to 52 atoms): 25 to 248 s each on 16 vCPUs (AMD EPYC, Intel Xeon).", "r²SCAN+rVV10 single point on a slab in our DFT code, with a search for lower electronic states, 2 runs (48 to 52 atoms): 84 to 90 s each on 16 vCPUs (AMD EPYC).", "optB88-vdW single point on a slab in our DFT code, with a search for lower electronic states, 2 runs (48 to 52 atoms): 34 to 50 s each on 16 vCPUs (AMD EPYC).", "RPBE single point on a slab in our DFT code, with a search for lower electronic states, 2 runs (48 to 52 atoms): 24 to 35 s each on 16 vCPUs (AMD EPYC, Intel Xeon).", "searches for saddles and their ends with a learned potential, and not DFT (52 atoms): 22 s on one shared H100.", "rev-vdW-DF2 force constants of an adsorbate by finite differences in our DFT code (52 atoms): 359 s on 16 vCPUs (Intel Xeon)."]}